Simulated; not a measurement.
{"material": "amorphous SiO₂/largely crystalline HfO₂ with an oxide layer of 75% Ta and 25% Mg", "family": "dipole layers between amorphous silica and largely crystalline hafnia", "design": {"dopant": "Mg", "codopant": "Ta", "share": 75}, "added_cations_1e14_per_cm2": {"Mg": 1.81, "Ta": 5.44}, "method": "Learned potentials made this structure. NEP89 quenched the two films, and PET-MAD relaxed them, and then, with every mass set to 25 u, melted the middle of the stack at 5000 K, held it at 3200 K for 4.5 ps, cooled it to 1400 K in 9 ps and then to 100 K, and relaxed it. r²SCAN at 500 eV (PAW, Γ point, dipole correction) then relaxed it for up to 12 steps, towards 0.12 eV/Å. Atoms tagged 0 stayed where the potentials put them, and those tagged 2 moved as one body. The undoped stacks' and crystalline oxides' values were calculated beforehand in the DFT code, with the same PAW files. A threshold shift is the vacuum step of a blank, which is the same stack with a layer of HfO₂, less this stack's.", "check_against_measurements": "This method missed its check: for six elements, differences between mean shifts were 0.32 V off, where 0.25 was allowed and predicting no change gives 0.44. That supports a large change's direction, and not its size. The other quantities are unchecked.", "limits": "There is no silicon channel, gate metal or fixed charge, and the layer was put at the interface by hand. The potentials have no explicit long-range electrostatics. PET-MAD's energies favour large dipoles more than r²SCAN's do, so it probably exaggerates differences between layers. The slab's free faces can set its gap. The melt's height is fixed by an assumed volume for each oxide, which the added thickness mostly repeats.", "note": "This is one small glass. Its step scatters from glass to glass by 0.6 to 1.2 V, depending on the layer, so only the mean of many is a prediction. A state's shares are as the DFT code divides it among the atoms, and another division would give other shares.", "zero_of_the_shifts": "The blank only adds HfO₂ to HfO₂, which should shift nothing, yet its vacuum step lies 0.26 ± 0.05 V from that of the stack with no layer, for an unknown cause. So the zero of these shifts is unsure by about that much, and those from the blank were mostly more negative than the measured ones. This layer's mean shift is negative from the blank and positive from the stack with no layer, so the calculation doesn't show which way it moves a threshold.", "threshold_shift_of_all_cells_V": {"mean": -0.148, "standard_error": 0.067, "cells": 127, "mean_from_the_stack_with_no_layer": 0.116}, "r2SCAN": {"vacuum_step_hafnia_less_silica_eV": -2.608, "slab_gap_eV": 3.483, "highest_filled_state_shares": {"O": 0.95, "Si": 0.03, "Hf": 0.0, "Ta": 0.0, "Mg": 0.02}, "lowest_empty_state_shares": {"O": 0.39, "Si": 0.0, "Hf": 0.6, "Ta": 0.01, "Mg": 0.0}, "threshold_shift_V": 1.016, "largest_force_left_eV_per_angstrom": 0.088, "dopants": {"Mg": {"effective_coordination_number": 4.09, "oxygen_bond_angstrom": 2.029, "share_of_its_oxygens_on_Si": 0.25, "share_of_its_oxygens_on_Hf": 0.38}, "Ta": {"effective_coordination_number": 4.85, "oxygen_bond_angstrom": 1.945, "share_of_its_oxygens_on_Si": 0.19, "share_of_its_oxygens_on_Hf": 0.54}}, "Si_O_Si_bridges": 45, "oxygens_on_one_Si": 6, "O_O_bonds": 0}, "structure_from_the_learned_potentials": {"cell_angstrom": [10.5, 10.5, 29.0], "elements": "O O O Si O Si O Si O O O Si Si O Si O Si O O Si O O O Si Si O O O Si Si O Si O Si O Si O Si O Si O O Si O Si O O O O Si O O O O O O O O O O Si O Si O Si O O O O O Si O O O O O Hf O Hf Hf Hf Hf O O O O Hf O O Hf O O Hf O O Hf O O Hf O O O Hf O O O O Hf O Hf Hf O O O Hf O Hf O Hf O Hf O O Hf O O O O O O O O O O Hf Hf O Hf O Hf O O Hf O Ta O O O O O Ta O Ta Mg O O O O O O Ta Ta Ta Mg O O O O O", "tags": "0001011001011100000101101101110001101010100110110100101011000011010100011111211122112121222222122211211121212212221112121112222121121121221221121111111111111111111111111", "positions_angstrom": [[5.747, 2.725, 7.464], [1.735, 3.892, 5.495], [0.318, 4.396, 7.642], [6.265, 3.082, 8.935], [6.294, 5.914, 7.324], [3.773, 4.372, 10.395], [10.498, 4.309, 10.352], [0.259, 4.372, 6.014], [9.318, 0.576, 5.234], [6.588, 6.249, 12.127], [5.131, 6.697, 5.228], [10.498, 8.337, 11.572], [0.955, 4.776, 9.123], [9.14, 4.034, 12.724], [8.843, 1.992, 5.894], [10.344, 5.91, 5.611], [7.461, 5.685, 8.426], [9.013, 8.357, 5.873], [1.593, 8.544, 7.598], [5.745, 9.141, 11.259], [6.5, 4.325, 5.273], [5.463, 8.953, 9.683], [10.212, 9.895, 12.037], [5.953, 2.95, 5.875], [1.485, 7.936, 9.088], [4.783, 8.122, 12.098], [3.918, 0.04, 8.46], [1.23, 4.7, 12.69], [7.711, 7.109, 11.272], [4.132, 8.94, 8.8], [9.634, 3.344, 5.404], [9.035, 6.769, 6.075], [1.346, 0.962, 8.266], [0.0, 3.807, 11.954], [6.247, 2.64, 12.403], [6.416, 5.857, 5.694], [0.307, 8.545, 9.987], [2.049, 9.017, 6.115], [6.675, 1.833, 9.868], [10.226, 0.905, 8.297], [7.446, 6.53, 9.787], [4.352, 7.884, 7.567], [3.193, 3.701, 6.223], [1.232, 6.361, 9.028], [4.958, 6.501, 12.057], [0.735, 9.336, 5.258], [2.912, 8.389, 9.715], [4.242, 5.566, 13.203], [9.304, 1.963, 7.463], [6.721, 1.419, 11.438], [8.743, 6.346, 7.648], [9.842, 10.011, 7.57], [0.225, 2.132, 11.932], [4.4, 3.028, 5.31], [7.274, 8.664, 11.422], [3.531, 5.275, 6.704], [5.043, 3.874, 9.565], [3.783, 3.491, 11.76], [7.236, 1.981, 5.559], [2.794, 10.474, 6.222], [9.833, 9.723, 5.97], [7.792, 6.409, 5.12], [9.8, 0.876, 11.444], [8.246, 1.141, 11.911], [3.943, 6.858, 6.33], [9.773, 0.891, 9.828], [7.516, 4.09, 8.743], [9.265, 7.238, 11.717], [2.828, 7.73, 5.517], [3.059, 2.506, 7.345], [2.815, 0.906, 7.575], [5.696, 0.188, 11.703], [0.597, 0.048, 18.522], [2.822, 0.225, 16.649], [2.327, 2.982, 16.532], [9.501, 8.756, 16.451], [0.367, 5.647, 23.45], [2.096, 2.507, 20.09], [9.056, 4.416, 17.793], [0.385, 6.577, 19.774], [2.118, 8.311, 22.345], [7.366, 5.648, 23.45], [9.115, 2.804, 20.319], [8.298, 3.415, 16.139], [7.367, 6.9, 21.866], [3.157, 7.604, 14.384], [9.116, 8.311, 22.348], [5.623, 2.845, 20.225], [7.364, 4.176, 22.062], [5.613, 3.06, 22.352], [0.365, 9.426, 22.062], [9.114, 4.5, 23.877], [7.367, 0.395, 23.456], [7.364, 1.649, 21.874], [9.096, 0.271, 20.046], [0.366, 0.394, 23.456], [5.621, 9.748, 23.877], [2.116, 4.497, 23.879], [0.197, 1.636, 19.751], [3.553, 10.207, 19.132], [7.369, 9.428, 22.058], [7.038, 5.45, 17.938], [7.295, 6.784, 19.642], [4.165, 5.932, 10.736], [5.611, 1.692, 23.828], [4.061, 7.99, 17.896], [2.114, 6.94, 23.817], [2.028, 3.993, 18.269], [5.616, 6.942, 23.82], [3.865, 5.647, 23.448], [5.574, 4.118, 18.512], [3.862, 4.174, 22.06], [9.114, 9.746, 23.88], [9.118, 1.69, 23.828], [2.11, 9.29, 18.031], [0.551, 5.51, 17.774], [5.501, 9.432, 18.404], [2.113, 1.687, 23.83], [9.156, 9.397, 18.5], [5.613, 4.502, 23.874], [4.064, 1.44, 19.884], [5.539, 5.578, 19.96], [6.342, 4.292, 14.291], [2.114, 3.057, 22.354], [0.366, 6.899, 21.864], [3.866, 6.9, 21.864], [2.118, 9.745, 23.875], [7.402, 3.012, 18.414], [9.118, 6.94, 23.822], [5.552, 3.082, 16.599], [5.503, 8.091, 20.144], [0.366, 1.647, 21.872], [1.898, 7.782, 16.657], [2.09, 5.407, 19.894], [9.114, 3.059, 22.353], [3.811, 6.706, 19.66], [3.863, 1.648, 21.872], [5.619, 8.311, 22.345], [9.065, 5.594, 19.555], [3.868, 0.394, 23.455], [3.87, 9.427, 22.061], [9.031, 8.063, 20.203], [7.533, 1.542, 19.792], [0.366, 4.174, 22.062], [3.772, 1.829, 16.377], [0.393, 6.754, 14.646], [5.425, 6.6, 15.817], [7.993, 0.587, 17.797], [2.435, 4.186, 9.512], [5.435, 0.576, 17.036], [10.436, 7.176, 16.444], [3.89, 2.668, 18.333], [7.108, 1.845, 16.537], [6.998, 5.442, 15.799], [4.079, 2.319, 14.507], [8.952, 5.965, 16.404], [3.779, 5.327, 17.951], [0.224, 7.998, 18.374], [2.162, 8.025, 20.052], [1.252, 7.586, 12.305], [4.864, 3.606, 13.38], [3.628, 6.778, 16.022], [1.882, 6.282, 13.627], [7.912, 3.057, 13.796], [7.285, 8.406, 18.307], [0.146, 3.061, 18.293], [7.342, 1.4, 14.823], [5.874, 0.327, 19.82], [2.618, 5.352, 15.3]]}, "structure_after_r2SCAN": {"cell_angstrom": [10.5, 10.5, 29.0], "elements": "O O O Si O Si O Si O O O Si Si O Si O Si O O Si O O O Si Si O O O Si Si O Si O Si O Si O Si O Si O O Si O Si O O O O Si O O O O O O O O O O Si O Si O Si O O O O O Si O O O O O Hf O Hf Hf Hf Hf O O O O Hf O O Hf O O Hf O O Hf O O Hf O O O Hf O O O O Hf O Hf Hf O O O Hf O Hf O Hf O Hf O O Hf O O O O O O O O O O Hf Hf O Hf O Hf O O Hf O Ta O O O O O Ta O Ta Mg O O O O O O Ta Ta Ta Mg O O O O O", "tags": "0001011001011100000101101101110001101010100110110100101011000011010100011111211122112121222222122211211121212212221112121112222121121121221221121111111111111111111111111", "positions_angstrom": [[5.747, 2.725, 7.464], [1.735, 3.892, 5.495], [0.318, 4.396, 7.642], [6.215, 3.148, 8.925], [6.294, 5.914, 7.324], [3.73, 4.506, 10.298], [10.424, 4.332, 10.331], [0.259, 4.372, 6.014], [9.318, 0.576, 5.234], [6.45, 6.334, 12.115], [5.131, 6.697, 5.228], [10.353, 8.441, 11.501], [0.881, 4.83, 9.115], [8.968, 4.102, 12.67], [8.843, 1.992, 5.894], [10.344, 5.91, 5.611], [7.461, 5.685, 8.426], [9.013, 8.357, 5.873], [1.593, 8.544, 7.598], [5.656, 9.218, 11.282], [6.5, 4.325, 5.273], [5.404, 8.966, 9.714], [10.055, 9.968, 12.025], [5.953, 2.95, 5.875], [1.425, 7.986, 9.095], [4.673, 8.227, 12.135], [3.918, 0.04, 8.46], [1.038, 4.781, 12.686], [7.594, 7.166, 11.246], [4.096, 8.938, 8.796], [9.634, 3.344, 5.404], [9.035, 6.769, 6.075], [1.346, 0.962, 8.266], [-0.156, 3.864, 11.928], [6.086, 2.744, 12.422], [6.416, 5.857, 5.694], [0.242, 8.671, 9.943], [2.049, 9.017, 6.115], [6.526, 1.912, 9.903], [10.226, 0.905, 8.297], [7.361, 6.553, 9.774], [4.352, 7.884, 7.567], [3.193, 3.701, 6.223], [1.084, 6.427, 9.078], [4.819, 6.61, 12.044], [0.735, 9.336, 5.258], [2.865, 8.401, 9.715], [4.044, 5.694, 13.171], [9.304, 1.963, 7.463], [6.588, 1.517, 11.469], [8.743, 6.346, 7.648], [9.842, 10.011, 7.57], [0.1, 2.203, 11.947], [4.4, 3.028, 5.31], [7.179, 8.723, 11.444], [3.531, 5.275, 6.704], [5.013, 4.033, 9.48], [3.692, 3.615, 11.658], [7.236, 1.981, 5.559], [2.794, 10.474, 6.222], [9.833, 9.723, 5.97], [7.792, 6.409, 5.12], [9.675, 0.958, 11.432], [8.124, 1.239, 11.893], [3.943, 6.858, 6.33], [9.732, 0.944, 9.82], [7.516, 4.09, 8.743], [9.161, 7.303, 11.646], [2.828, 7.73, 5.517], [3.059, 2.506, 7.345], [2.815, 0.906, 7.575], [5.595, 0.261, 11.734], [0.067, 0.293, 18.419], [2.315, 0.466, 16.533], [1.809, 3.214, 16.415], [9.04, 8.981, 16.315], [-0.181, 5.891, 23.344], [1.567, 2.747, 19.986], [8.567, 4.666, 17.693], [-0.124, 6.827, 19.667], [1.57, 8.556, 22.239], [6.818, 5.892, 23.344], [8.58, 3.044, 20.212], [7.907, 3.579, 16.083], [6.819, 7.144, 21.76], [2.802, 7.791, 14.33], [8.568, 8.555, 22.242], [5.074, 3.097, 20.122], [6.816, 4.42, 21.956], [5.065, 3.304, 22.246], [-0.183, 9.67, 21.956], [8.566, 4.744, 23.771], [6.819, 0.639, 23.35], [6.816, 1.893, 21.768], [8.567, 0.51, 19.935], [-0.182, 0.638, 23.35], [5.072, 9.992, 23.771], [1.568, 4.742, 23.773], [-0.333, 1.882, 19.645], [3.02, 10.447, 19.038], [6.821, 9.673, 21.952], [6.552, 5.681, 17.836], [6.781, 7.021, 19.532], [4.094, 6.055, 10.687], [5.063, 1.936, 23.722], [3.547, 8.246, 17.823], [1.566, 7.184, 23.711], [1.521, 4.233, 18.15], [5.068, 7.187, 23.714], [3.317, 5.892, 23.342], [5.064, 4.364, 18.406], [3.314, 4.418, 21.954], [8.566, 9.99, 23.774], [8.569, 1.934, 23.722], [1.592, 9.562, 17.897], [0.053, 5.761, 17.66], [4.987, 9.688, 18.324], [1.565, 1.932, 23.724], [8.646, 9.63, 18.385], [5.065, 4.746, 23.768], [3.526, 1.69, 19.775], [5.028, 5.834, 19.851], [6.091, 4.484, 14.257], [1.566, 3.301, 22.248], [-0.182, 7.143, 21.758], [3.318, 7.144, 21.758], [1.57, 9.99, 23.769], [6.876, 3.251, 18.322], [8.57, 7.185, 23.716], [5.049, 3.333, 16.503], [4.971, 8.349, 20.051], [-0.182, 1.892, 21.766], [1.425, 8.032, 16.547], [1.567, 5.646, 19.795], [8.566, 3.304, 22.247], [3.288, 6.954, 19.574], [3.315, 1.893, 21.766], [5.071, 8.556, 22.239], [8.554, 5.844, 19.46], [3.32, 0.639, 23.349], [3.322, 9.672, 21.955], [8.512, 8.31, 20.093], [7.002, 1.776, 19.694], [-0.182, 4.418, 21.956], [3.27, 2.079, 16.261], [0.024, 6.899, 14.542], [5.01, 6.9, 15.81], [7.456, 0.804, 17.714], [2.386, 4.292, 9.45], [4.908, 0.837, 16.971], [9.984, 7.403, 16.307], [3.363, 2.922, 18.225], [6.614, 2.081, 16.453], [6.565, 5.777, 15.691], [3.696, 2.522, 14.417], [8.481, 6.199, 16.285], [3.278, 5.584, 17.879], [-0.288, 8.234, 18.256], [1.621, 8.262, 19.96], [1.103, 7.697, 12.238], [4.651, 3.737, 13.318], [3.213, 7.043, 15.996], [1.568, 6.406, 13.589], [7.685, 3.289, 13.819], [6.764, 8.644, 18.21], [-0.358, 3.317, 18.209], [6.922, 1.596, 14.773], [5.335, 0.582, 19.734], [2.275, 5.56, 15.291]]}, "run_times": ["melt and quench of 2 cells with the learned potential PET-MAD, 64 runs (169 atoms): 2,224 to 4,476 s each on 4 vCPUs (AMD EPYC, Intel Xeon).", "r²SCAN relaxation, 128 runs (169 atoms): 119 to 1,225 s each on 16 vCPUs (AMD EPYC, Intel Xeon).", "HSE06 single point, 4 runs (169 atoms): 440 to 830 s each on 16 vCPUs (AMD EPYC, Intel Xeon)."]}